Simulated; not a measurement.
{"material": "amorphous SiO₂/largely crystalline HfO₂ with an oxide layer of 75% Na and 25% Dy", "family": "dipole layers between amorphous silica and largely crystalline hafnia", "design": {"dopant": "Na", "codopant": "Dy", "share": 25}, "added_cations_1e14_per_cm2": {"Dy": 1.81, "Na": 5.44}, "method": "Learned potentials made this structure. NEP89 quenched the two films, and PET-MAD relaxed them, and then, with every mass set to 25 u, melted the middle of the stack at 5000 K, held it at 3200 K for 4.5 ps, cooled it to 1400 K in 9 ps and then to 100 K, and relaxed it. r²SCAN in our DFT code at 500 eV (PAW, Γ point, dipole correction) then relaxed it for up to 12 steps, towards 0.12 eV/Å. Atoms tagged 0 stayed where the potentials put them, and those tagged 2 moved as one body. The undoped stacks' and crystalline oxides' values were calculated beforehand in our DFT code, with the same PAW files. A threshold shift is the vacuum step of a blank, which is the same stack with a layer of HfO₂, less this stack's. The learned potential is poor for open 4f shells, so it melted Y in place of Dy, and only the DFT relaxation tells the two apart. There Dy is trivalent, with its 4f electrons held in the core, so their levels are left out of the gap.", "check_against_measurements": "This method missed its check: for six elements, differences between mean shifts were 0.32 V off, where 0.25 was allowed and predicting no change gives 0.44. That supports a large change's direction, and not its size. The other quantities are unchecked. Measured with Dy alone, in other stacks: about −0.25 V from a 1 nm cap, of which an unknown share reached the interface (Van Elshocht et al., Journal of Vacuum Science and Technology B 27, 209, 2009). No measured shift was compared for Na.", "limits": "There is no silicon channel, gate metal or fixed charge, and the layer was put at the interface by hand. The potentials have no explicit long-range electrostatics. PET-MAD's energies favour large dipoles more than r²SCAN's do, so it probably exaggerates differences between layers. The slab's free faces can set its gap. The melt's height is fixed by an assumed volume for each oxide, which the added thickness mostly repeats.", "note": "This is one small glass. Its step scatters from glass to glass by 0.6 to 1.2 V, depending on the layer, so only the mean of many is a prediction. A state's shares are as our DFT code divides it among the atoms, and another division would give other shares.", "caution": "Some of these results are doubtful; see the notes after them.", "zero_of_the_shifts": "The blank only adds HfO₂ to HfO₂, which should shift nothing, yet its vacuum step lies 0.26 ± 0.05 V from that of the stack with no layer, for an unknown cause. So the zero of these shifts is unsure by about that much, and those from the blank were mostly more negative than the measured ones.", "threshold_shift_of_all_cells_V": {"mean": -1.34, "standard_error": 0.082, "cells": 127, "mean_from_the_stack_with_no_layer": -1.087}, "r2SCAN": {"vacuum_step_hafnia_less_silica_eV": 0.757, "slab_gap_eV": 3.558, "highest_filled_state_shares": {"Si": 0.0, "O": 0.95, "Hf": 0.04, "Dy": 0.0, "Na": 0.0}, "lowest_empty_state_shares": {"Si": 0.24, "O": 0.7, "Hf": 0.0, "Dy": 0.0, "Na": 0.06}, "threshold_shift_V": -1.718, "largest_force_left_eV_per_angstrom": 0.067, "dopants": {"Dy": {"effective_coordination_number": 4.92, "oxygen_bond_angstrom": 2.262, "share_of_its_oxygens_on_Si": 0.45, "share_of_its_oxygens_on_Hf": 0.64}, "Na": {"effective_coordination_number": 4.64, "oxygen_bond_angstrom": 2.346, "share_of_its_oxygens_on_Si": 0.83, "share_of_its_oxygens_on_Hf": 0.25}}, "Si_O_Si_bridges": 43, "oxygens_on_one_Si": 10, "O_O_bonds": 0}, "structure_from_the_learned_potentials": {"cell_angstrom": [10.5, 10.5, 28.0], "elements": "Si O Si O O Si Si O Si O O O O Si O Si O O O O Si O Si O O Si Si Si O O O O Si O O Si O O O Si O O O Si O Si O O O O O O O Si Si O O O O O O O Si Si Si O Si O O Si O O Hf Hf Hf Hf Hf O O O Hf Hf O Hf Hf O O O O O O Hf O O O O O O Hf Hf O Hf O O O O O O Hf O O O Hf O Hf O Hf Hf O O O O O Hf O Hf O O O O O Hf Hf O Hf Hf O O O O O O O O Dy Na O Na O O Na O Dy Na Na O O Na", "tags": "11110010100100000000010111100001010100101010001010110011000111111111001122212222211122112112121211111212111212122212112122121212122112212111212211111111111111", "positions_angstrom": [[6.921, 4.698, 8.963], [3.467, 4.862, 11.988], [3.496, 0.522, 13.859], [9.214, 0.034, 12.376], [0.617, 8.298, 5.597], [5.634, 7.336, 8.277], [6.814, 5.322, 14.264], [6.863, 6.361, 8.727], [10.185, 9.348, 11.77], [8.092, 10.269, 7.673], [0.619, 5.64, 5.732], [4.99, 7.875, 9.626], [3.835, 1.949, 5.106], [0.667, 4.243, 6.563], [4.625, 6.351, 7.451], [8.202, 0.136, 6.079], [4.425, 3.103, 7.348], [7.179, 9.641, 5.267], [0.771, 4.534, 8.161], [8.822, 2.155, 8.307], [4.677, 1.736, 8.186], [5.566, 4.3, 9.6], [8.435, 2.931, 6.94], [2.383, 8.67, 9.455], [6.699, 1.018, 12.668], [2.617, 6.06, 11.509], [3.294, 0.832, 10.778], [1.352, 7.004, 6.193], [7.817, 1.752, 5.956], [5.42, 7.312, 5.105], [9.778, 3.491, 6.24], [1.001, 9.513, 12.614], [3.579, 0.453, 5.75], [8.672, 2.585, 11.814], [2.006, 3.444, 6.13], [3.709, 8.513, 10.382], [9.753, 10.49, 5.598], [1.272, 7.04, 7.826], [3.461, 7.472, 11.59], [5.799, 8.831, 5.671], [4.166, 9.976, 10.798], [2.869, 7.014, 5.644], [3.247, 1.298, 12.327], [7.788, 0.97, 8.722], [6.238, 1.427, 8.51], [0.658, 9.84, 6.094], [8.082, 4.515, 10.113], [2.009, 0.063, 5.54], [10.279, 6.392, 9.908], [0.725, 9.852, 7.704], [7.954, 0.511, 10.239], [10.383, 9.445, 10.111], [3.978, 0.544, 7.328], [3.627, 3.347, 5.952], [10.206, 6.447, 11.574], [1.846, 0.616, 10.011], [5.976, 8.555, 7.264], [4.214, 4.76, 5.353], [7.401, 4.099, 7.463], [1.201, 6.467, 12.202], [9.444, 7.854, 11.827], [3.983, 1.839, 9.677], [8.308, 4.152, 11.692], [1.002, 5.932, 8.956], [7.992, 1.062, 11.824], [7.141, 4.678, 12.705], [1.227, 9.808, 9.27], [9.571, 5.093, 12.117], [4.566, 9.791, 5.189], [4.319, 6.324, 5.849], [4.471, 1.456, 14.776], [2.29, 5.79, 9.901], [6.848, 4.323, 21.363], [9.436, 2.57, 22.462], [4.186, 9.572, 22.454], [4.129, 5.07, 16.089], [9.438, 9.569, 22.459], [8.289, 0.823, 22.887], [5.439, 6.071, 20.878], [2.718, 6.072, 21.074], [1.602, 4.323, 21.366], [5.287, 6.361, 18.857], [4.453, 3.395, 17.337], [0.395, 2.518, 18.682], [9.435, 6.068, 22.461], [5.48, 4.325, 22.838], [1.122, 7.788, 19.208], [1.395, 4.287, 19.258], [0.229, 7.825, 22.828], [4.004, 9.51, 13.768], [7.176, 2.545, 17.296], [1.602, 7.823, 21.358], [0.938, 6.463, 16.99], [8.288, 4.323, 22.89], [6.479, 9.71, 16.873], [0.229, 4.318, 22.835], [2.888, 3.741, 15.365], [1.494, 0.786, 19.3], [2.696, 7.716, 17.454], [3.173, 2.031, 16.365], [3.977, 9.171, 16.878], [6.851, 7.818, 21.359], [6.481, 6.892, 14.162], [2.715, 2.575, 21.078], [6.658, 0.704, 19.181], [4.295, 1.019, 18.108], [6.047, 5.858, 17.034], [0.191, 2.565, 20.88], [5.644, 2.466, 18.666], [7.97, 6.069, 21.068], [6.506, 7.902, 19.214], [5.436, 2.581, 20.878], [6.852, 0.823, 21.36], [2.715, 9.573, 21.066], [0.278, 9.778, 18.784], [5.478, 0.824, 22.826], [8.009, 0.489, 17.33], [5.204, 9.645, 18.513], [8.289, 7.815, 22.887], [9.511, 4.021, 18.29], [7.964, 2.574, 21.073], [3.039, 7.826, 22.885], [7.969, 4.826, 15.313], [4.186, 2.574, 22.464], [3.533, 6.986, 15.559], [1.6, 0.822, 21.36], [8.817, 0.801, 15.597], [3.038, 0.821, 22.885], [9.095, 9.18, 17.75], [0.188, 9.574, 20.874], [5.479, 7.823, 22.831], [9.943, 7.806, 16.543], [7.754, 4.666, 17.315], [3.038, 4.326, 22.895], [4.187, 6.073, 22.464], [0.151, 5.773, 18.726], [5.438, 9.568, 20.871], [9.531, 0.993, 18.624], [10.01, 8.44, 14.758], [6.506, 4.428, 19.171], [0.194, 6.068, 20.881], [1.074, 9.122, 16.988], [0.229, 0.818, 22.834], [7.962, 9.57, 21.077], [0.03, 0.01, 14.546], [4.014, 3.321, 13.379], [1.323, 2.152, 17.031], [3.517, 3.971, 9.797], [3.975, 8.026, 19.052], [8.909, 6.37, 17.699], [8.678, 8.147, 9.196], [2.123, 0.736, 14.741], [5.267, 8.485, 15.215], [2.164, 7.997, 13.861], [6.731, 2.046, 14.681], [3.527, 5.864, 17.929], [5.466, 4.498, 14.646], [5.526, 5.834, 11.558]]}, "structure_after_r2SCAN": {"cell_angstrom": [10.5, 10.5, 28.0], "elements": "Si O Si O O Si Si O Si O O O O Si O Si O O O O Si O Si O O Si Si Si O O O O Si O O Si O O O Si O O O Si O Si O O O O O O O Si Si O O O O O O O Si Si Si O Si O O Si O O Hf Hf Hf Hf Hf O O O Hf Hf O Hf Hf O O O O O O Hf O O O O O O Hf Hf O Hf O O O O O O Hf O O O Hf O Hf O Hf Hf O O O O O Hf O Hf O O O O O Hf Hf O Hf Hf O O O O O O O O Dy Na O Na O O Na O Dy Na Na O O Na", "tags": "11110010100100000000010111100001010100101010001010110011000111111111001122212222211122112112121211111212111212122212112122121212122112212111212211111111111111", "positions_angstrom": [[6.924, 4.696, 8.952], [3.474, 4.893, 11.972], [3.505, 0.453, 13.714], [9.09, -0.016, 12.363], [0.617, 8.298, 5.597], [5.634, 7.336, 8.277], [6.698, 5.221, 14.029], [6.863, 6.361, 8.727], [10.088, 9.328, 11.788], [8.092, 10.269, 7.673], [0.619, 5.64, 5.732], [4.95, 7.842, 9.613], [3.835, 1.949, 5.106], [0.667, 4.243, 6.563], [4.625, 6.351, 7.451], [8.202, 0.136, 6.079], [4.425, 3.103, 7.348], [7.179, 9.641, 5.267], [0.771, 4.534, 8.161], [8.822, 2.155, 8.307], [4.677, 1.736, 8.186], [5.573, 4.297, 9.59], [8.435, 2.931, 6.94], [2.324, 8.645, 9.462], [6.584, 1.127, 12.492], [2.588, 6.069, 11.506], [3.265, 0.825, 10.692], [1.352, 7.004, 6.193], [7.817, 1.752, 5.956], [5.42, 7.312, 5.105], [9.778, 3.491, 6.24], [0.918, 9.511, 12.599], [3.579, 0.453, 5.75], [8.714, 2.533, 11.715], [2.006, 3.444, 6.13], [3.673, 8.51, 10.353], [9.753, 10.49, 5.598], [1.272, 7.04, 7.826], [3.413, 7.494, 11.576], [5.799, 8.831, 5.671], [4.164, 9.989, 10.654], [2.869, 7.014, 5.644], [3.21, 1.273, 12.227], [7.788, 0.97, 8.722], [6.238, 1.427, 8.51], [0.658, 9.84, 6.094], [8.134, 4.468, 10.018], [2.009, 0.063, 5.54], [10.257, 6.375, 9.883], [0.725, 9.852, 7.704], [7.945, 0.459, 10.207], [10.332, 9.447, 10.119], [3.978, 0.544, 7.328], [3.627, 3.347, 5.952], [10.158, 6.424, 11.55], [1.819, 0.62, 9.938], [5.976, 8.555, 7.264], [4.214, 4.76, 5.353], [7.401, 4.099, 7.463], [1.156, 6.461, 12.171], [9.367, 7.82, 11.761], [3.955, 1.872, 9.642], [8.309, 4.087, 11.595], [0.994, 5.933, 8.954], [7.951, 1.053, 11.777], [7.06, 4.556, 12.509], [1.172, 9.789, 9.28], [9.527, 5.063, 12.076], [4.566, 9.791, 5.189], [4.319, 6.324, 5.849], [4.428, 1.413, 14.633], [2.278, 5.788, 9.896], [6.614, 4.255, 20.993], [9.201, 2.502, 22.091], [3.951, 9.504, 22.084], [3.93, 4.986, 15.755], [9.203, 9.502, 22.089], [8.054, 0.756, 22.517], [5.205, 6.003, 20.508], [2.483, 6.004, 20.704], [1.367, 4.255, 20.995], [5.043, 6.302, 18.503], [4.195, 3.377, 17.083], [0.173, 2.441, 18.302], [9.2, 6.001, 22.091], [5.245, 4.258, 22.468], [0.901, 7.736, 18.807], [1.181, 4.195, 18.873], [-0.006, 7.757, 22.457], [4.046, 9.468, 13.527], [6.942, 2.497, 16.97], [1.367, 7.756, 20.988], [0.706, 6.404, 16.616], [8.053, 4.255, 22.519], [6.276, 9.624, 16.552], [-0.006, 4.25, 22.465], [2.722, 3.637, 15.019], [1.279, 0.715, 18.919], [2.479, 7.641, 17.098], [2.974, 1.96, 16.093], [3.768, 9.084, 16.537], [6.616, 7.75, 20.989], [6.309, 6.762, 13.796], [2.48, 2.507, 20.707], [6.426, 0.635, 18.827], [4.068, 0.957, 17.777], [5.838, 5.852, 16.686], [-0.044, 2.497, 20.509], [5.408, 2.41, 18.331], [7.735, 6.001, 20.697], [6.26, 7.841, 18.84], [5.201, 2.513, 20.508], [6.617, 0.755, 20.989], [2.48, 9.506, 20.696], [0.056, 9.716, 18.434], [5.243, 0.756, 22.456], [7.784, 0.428, 17.049], [4.972, 9.565, 18.183], [8.054, 7.748, 22.517], [9.306, 3.943, 17.919], [7.73, 2.507, 20.703], [2.804, 7.759, 22.514], [7.886, 4.825, 15.063], [3.951, 2.506, 22.094], [3.369, 6.901, 15.213], [1.365, 0.755, 20.99], [8.658, 0.818, 15.373], [2.804, 0.753, 22.515], [8.877, 9.127, 17.417], [-0.047, 9.506, 20.504], [5.245, 7.755, 22.46], [9.67, 7.719, 16.218], [7.546, 4.6, 17.04], [2.803, 4.258, 22.524], [3.952, 6.006, 22.093], [-0.05, 5.698, 18.366], [5.203, 9.501, 20.501], [9.301, 0.924, 18.333], [9.619, 8.435, 14.479], [6.283, 4.377, 18.811], [-0.04, 6.0, 20.51], [0.808, 9.098, 16.547], [-0.006, 0.75, 22.463], [7.727, 9.502, 20.707], [-0.015, -0.05, 14.628], [4.096, 3.187, 13.126], [1.041, 1.988, 16.615], [3.536, 3.993, 9.839], [3.72, 7.957, 18.714], [8.688, 6.307, 17.433], [8.604, 8.117, 9.335], [2.123, 0.59, 14.574], [5.183, 8.34, 14.986], [2.156, 8.065, 13.691], [6.649, 2.045, 14.535], [3.284, 5.807, 17.567], [5.396, 4.356, 14.453], [5.505, 5.95, 11.548]]}, "notes_on_the_results": {"known_limit": "Where our DFT code holds a lanthanide's 4f shell in the core, it uses pslibrary's PAW files with an added f projector. That projector was set by agreement with VASP, so a repeat in VASP isn't wholly independent. "}, "run_times": ["melt and quench of 2 cells with the learned potential PET-MAD, 64 runs (158 atoms): 2,603 to 5,170 s each on 4 vCPUs (AMD EPYC, Intel Xeon).", "r²SCAN relaxation in our DFT code, 127 runs (158 atoms): 119 to 779 s each on 16 vCPUs (AMD EPYC, Intel Xeon).", "HSE06 single point in our DFT code, 4 runs (158 atoms): 431 to 1,361 s each on 16 vCPUs (AMD EPYC, Intel Xeon)."]}